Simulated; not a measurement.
{"formula": "Mn2Pd8Te", "space_group": "Immm", "property": "plasma frequency and Fermi velocity", "method": {"name": "r²SCAN", "program": "The DFT code and BoltzTraP2 26.3.1", "known_error": "In our tests on 28 metals, its plasma frequencies missed the measured ones by 13% in the median and were mostly too high, most of all in the magnets Fe and FeSn, at 1.7 and 2.6 times the measured."}, "notes": ["BoltzTraP2 interpolated the bands from 3596 irreducible k-points. The sums over the Fermi surface are at 300 K, without spin–orbit coupling, averaged over magnetic domains. The plasma frequency is Drude's, unscreened. All electrons are taken to have one mean free path λ, which isn't calculated. Correlations that make electrons heavier are left out.", "These are the figures of the magnetic order that is given, and can change much with that order.", "The remaining notes are on the crystal's structure and ground state.", "r²SCAN can give a metal moments that are too large, or that the real one lacks, and can choose the wrong order."], "values": {"plasma_frequency_eV": 3.29, "rms_fermi_velocity_1e5_m_per_s": 4.39, "resistivity_times_mean_free_path_1e-16_ohm_m2": 20.9, "lowest_plasma_frequency_eV": 3.01, "highest_plasma_frequency_eV": 3.44, "resistivity_times_mean_free_path_along_best_axis_1e-16_ohm_m2": 17.9, "resistivity_times_mean_free_path_along_worst_axis_1e-16_ohm_m2": 25.1}, "structure": {"cell": {"a": 4.511, "b": 5.757, "c": 13.748}, "sites": [["Mn", "4i", 0, 0, 0.1863], ["Pd", "4g", 0, 0.2379, 0], ["Pd", "4j", 0.5, 0, 0.3186], ["Pd", "8l", 0, 0.2637, 0.3519], ["Te", "2c", 0.5, 0.5, 0]], "relaxed_in": "r²SCAN", "starting_structure": "a calculated one from the Alexandria database"}, "ground_state": {"method": "r²SCAN", "program": "dft", "energy_above_hull_meV_per_atom": 72, "magnetic_order": "antiferromagnetic"}, "notes_on_the_results": {"notes": ["The plasma frequency is 3.44 eV along a, 3.40 along c and 3.01 along b, with a root mean square of 3.29. On their own k-mesh, these sums have 0.35 states per eV and atom at the Fermi level.", "The resistivity times λ is 17.9 × 10⁻¹⁶ Ω m² along a, 21.0 along c and 25.1 along b, with a harmonic mean of 20.9."]}, "run_times": {"this_property": ["r²SCAN single point with band energies, 33 runs (22 atoms, 288 k-points, spin-polarised): from 62 s (bands at 160 k-points) to 4.3 min (bands at 225 k-points) on 16 vCPUs, summing to 95 min.", "BoltzTraP2, band interpolation and Boltzmann transport, 4 runs (22 atoms, 18 bands): from 5 s (69 irreducible k-points) to 11 s (1,171 irreducible k-points) on 4 vCPUs (AMD EPYC), summing to 27 s.", "BoltzTraP2, band interpolation and Boltzmann transport (22 atoms, 18 bands, 3,596 irreducible k-points): 35 s on 32 vCPUs (AMD EPYC).", "Together these used 26 vCPU-hours."]}}